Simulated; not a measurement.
{"title": "Infrared bands before and after a step. BH₃(g) → BH₂* + H*, at the two atoms of one dimer (bare Si and bare Sn) on Si(001)-2×1", "sort": "dissociative adsorption", "process": "epitaxy on Si from the vapour, or its doping, pretreatment or contamination", "equation": "BH₃(g) → BH₂* + H*", "surface": "Si(001)-2×1: rows of dimers, eight to a cell. It is clean. The site is the two atoms of one dimer (Si and Sn), which are bare. In the equation, * marks a group on the surface.", "molecules": ["borane"], "series": [{"series": "dissociative adsorption, as the site's atoms change (reaction: BH₃(g) → BH₂* + H*; crystal: Si; face: (001)-2×1; cover of the other sites: none; site: the two atoms of one dimer)", "what_changes": "the site's atoms", "here": "at the two atoms of one dimer (bare Si and bare Sn)"}, {"series": "dissociative adsorption, as the reaction changes (crystal: Si; face: (001)-2×1; cover of the other sites: none; at the two atoms of one dimer (bare Si and bare Sn))", "what_changes": "the reaction", "here": "BH₃(g) → BH₂* + H*"}], "method": {"structures": "The slab has 7 atomic layers, and was built at the bulk's r²SCAN+rVV10 lattice constants. Its lowest two layers are held, as is the underside's ending of H. The top's reconstruction and cover were chosen, and weren't tested against others. A learned potential (or in a few steps a rule) proposed the step's product, and r²SCAN+rVV10 in our DFT code relaxed it and the surface before the step. Lower forms may exist. The periodic cell is 15.37 by 15.37 Å at 90°, with about 10 Å of vacuum along z. For this record each method relaxed all but the 64 held atoms again, in that same cell, by our quasi-Newton optimiser on VASP's forces, to 0.015 eV/Å unless a doubt says otherwise.", "dft": "Plane-wave PAW DFT in VASP 6.6.1, with a cutoff of 520 eV, the single k-point (0.25, 0.25), Gaussian smearing of 0.02 eV, a dipole correction, and no spin unless a note says so. A value is r²SCAN+rVV10's unless it names another method.", "vibrations": "Each method's force constants are from central differences of its forces, at ±0.03 Å, or ±0.015 Å for an H on C, N, O, F or another H. Only the atoms whose positions are listed move: the added and the reacting groups, some other groups whose bond to H the step stretches, shortens or turns, and some of the atoms that hold them. The others are held in place, and atoms that a translation of the slab relates share their constants.", "bands": "A band gathers nearby modes with one assignment, and gives their summed intensity and their mean wavenumber, weighted by the intensities of r²SCAN+rVV10's modes. Another method's modes, and those with every moving H replaced by D, are matched by overlap, and left out where that is poor. Modes under 300 cm⁻¹ aren't given, nor the slab's own, nor most that are dark because like groups move out of phase. A band's coupling is the kinetic energy that the held neighbours would have as free masses, as a share of its own. It's stated from 4%, where the band is less sure, and the band is left out from 8%, or from 30% for a ligand's own motion. Some that are given still lie among the slab's own phonons, and would mix with them.", "assignments": "Our code makes the assignments, by each bond's share of the potential energy and the bends' kinetic energies. Shares are rough for bends, and for bonds in a ring or a bridge, so a name with a share under half is unsure too. “On” lists a group's bonded neighbours, and a dash says nothing of a bond's order. Symmetric and antisymmetric compare a bridge's bonds to like atoms, and otherwise the like bonds of the atom that is named first. A force constant is the Cartesian one between the bond's two atoms, along the bond, and not a valence one.", "intensities": "An intensity is the usual double-harmonic one, per mole of cells, for only the named directions of the field. The normal one is from the slope of the whole cell's dipole, so it includes the slab's screening, and is that for a field in the vacuum. That slope is found from the forces in fields of ±0.1 V/Å. The in-plane one sums both directions, from PBEsol's Born charges by perturbation theory, with no dipole correction. These are rough on so few k-points, and what their sum misses zero by is taken off the slab's own heavy atoms. ", "anharmonicity": "“With anharmonicity” is an estimate for stretches of H, which takes each bond as a Morse oscillator whose exponent is from DFT's forces at ±0.06 Å, with one exponent for all of a carbon's H. It's rough for hydrogen-bonded groups."}, "known_errors": ["Against 31 measured bands of groups on semiconductors, r²SCAN+rVV10's wavenumbers (with anharmonicity for stretches of H, and otherwise harmonic) are a median 0.6% off, or 12 cm⁻¹, with 12 too high. 30 are within 6%, and the worst is 7% off. Of 23 differences of 20 cm⁻¹ or more between like bands, 23 have the right sign, and their median error is 30%. That passed our marks, which were a median of 2.5%, nine in ten within 6%, four signs in five, and differences to 50%.", "Intensities weren't checked on surfaces. In 21 measured bands of 8 small gases, r²SCAN+rVV10's are a median 18% off, and lie between 0.7 and 1.6 times the measured ones, which are themselves unsure by 10 to 20%.", "On 10 structures, letting one more shell of atoms move moved the bands above 1200 cm⁻¹ by a median of under 0.1% (at most 0.9%), and moved or split the lower ones by a median 0.7% (at most 7.4%). The former's intensities of over 10 km/mol changed by a median of under 1% (at most 87%).", "On 10 structures, a cutoff of 800 eV with finer grids (or on a metal a finer k-mesh and semicore shells) moved the bands above 1200 cm⁻¹ by a median 0.4% (at most 0.9%), and moved or split the lower ones by a median 0.2% (at most 2.1%). The former's intensities of over 10 km/mol changed by a median 3% (at most 25%).", "Wavenumbers are unscaled, and are for this one structure at rest, with its periodic images moving in phase. Overtones, Fermi resonances, line widths, temperature, other conformers and sites, and coupling to groups that are held are all left out."], "after_the_step": {"moving_atoms": "SnBSiH₃", "modes_given": "11 of 18", "bands": [{"assignment": "antisymmetric B–H stretch of BH₂ on Si and Sn", "at": "B145", "modes": 1, "harmonic_per_cm": {"r²SCAN+rVV10": 2586, "rev-vdW-DF2": 2529, "PBEsol": 2531}, "with_anharmonicity_per_cm": 2483, "harmonic_with_D_per_cm": 1933, "normal_intensity_km_per_mol": {"r²SCAN+rVV10": 0.0, "rev-vdW-DF2": 0.0, "PBEsol": 0.0}, "in_plane_intensity_km_per_mol": {"PBEsol": 24}, "bond_Å": {"r²SCAN+rVV10": 1.2, "rev-vdW-DF2": 1.208, "PBEsol": 1.212}, "force_constant_eV_per_Å2": 20.8}, {"assignment": "symmetric B–H stretch of BH₂ on Si and Sn", "at": "B145", "modes": 1, "harmonic_per_cm": {"r²SCAN+rVV10": 2495, "rev-vdW-DF2": 2440, "PBEsol": 2437}, "with_anharmonicity_per_cm": 2392, "harmonic_with_D_per_cm": 1800, "normal_intensity_km_per_mol": {"r²SCAN+rVV10": 18, "rev-vdW-DF2": 17, "PBEsol": 12}, "in_plane_intensity_km_per_mol": {"PBEsol": 0.0}, "bond_Å": {"r²SCAN+rVV10": 1.2, "rev-vdW-DF2": 1.208, "PBEsol": 1.212}, "force_constant_eV_per_Å2": 20.8}, {"assignment": "Si–H stretch of SiH on B, two Si and Sn", "at": "Si11", "modes": 1, "harmonic_per_cm": {"r²SCAN+rVV10": 2078, "rev-vdW-DF2": 1990, "PBEsol": 1989}, "with_anharmonicity_per_cm": 1992, "harmonic_with_D_per_cm": 1494, "normal_intensity_km_per_mol": {"r²SCAN+rVV10": 4.2, "rev-vdW-DF2": 3.9, "PBEsol": 3.5}, "in_plane_intensity_km_per_mol": {"PBEsol": 140}, "bond_Å": {"r²SCAN+rVV10": 1.504, "rev-vdW-DF2": 1.519, "PBEsol": 1.522}, "force_constant_eV_per_Å2": 14.8}, {"assignment": "scissor of BH₂ on Si and Sn", "at": "B145", "modes": 1, "harmonic_per_cm": {"r²SCAN+rVV10": 1063, "rev-vdW-DF2": 1035, "PBEsol": 1002}, "harmonic_with_D_per_cm": 789, "normal_intensity_km_per_mol": {"r²SCAN+rVV10": 10, "rev-vdW-DF2": 10, "PBEsol": 7.1}, "in_plane_intensity_km_per_mol": {"PBEsol": 16}}, {"assignment": "wag of BH₂ on Si and Sn", "at": "B145", "modes": 1, "harmonic_per_cm": {"r²SCAN+rVV10": 745, "rev-vdW-DF2": 721, "PBEsol": 708}, "harmonic_with_D_per_cm": 600, "normal_intensity_km_per_mol": {"r²SCAN+rVV10": 0.0, "rev-vdW-DF2": 0.1, "PBEsol": 0.0}, "in_plane_intensity_km_per_mol": {"PBEsol": 100}}, {"assignment": "twist of BH₂ on Si and Sn", "at": "B145", "share_percent": 77, "mixed_with": "bend of SiH on B, two Si and Sn (20%)", "modes": 1, "harmonic_per_cm": {"r²SCAN+rVV10": 659, "rev-vdW-DF2": 635, "PBEsol": 633}, "harmonic_with_D_per_cm": 494, "normal_intensity_km_per_mol": {"r²SCAN+rVV10": 0.0, "rev-vdW-DF2": 0.0, "PBEsol": 0.0}, "in_plane_intensity_km_per_mol": {"PBEsol": 1.9}}, {"assignment": "bend of SiH on B, two Si and Sn", "at": "Si11", "share_percent": 65, "modes": 2, "harmonic_per_cm": {"r²SCAN+rVV10": 614, "rev-vdW-DF2": 591, "PBEsol": 583}, "range_per_cm": [581, 614], "normal_intensity_km_per_mol": {"r²SCAN+rVV10": 0.9, "rev-vdW-DF2": 0.7, "PBEsol": 1.5}, "in_plane_intensity_km_per_mol": {"PBEsol": 800}}, {"assignment": "rock of BH₂ on Si and Sn", "at": "B145", "modes": 1, "harmonic_per_cm": {"r²SCAN+rVV10": 548, "rev-vdW-DF2": 535, "PBEsol": 515}, "harmonic_with_D_per_cm": 413, "normal_intensity_km_per_mol": {"r²SCAN+rVV10": 0.0, "rev-vdW-DF2": 0.0, "PBEsol": 0.0}, "in_plane_intensity_km_per_mol": {"PBEsol": 28}}, {"assignment": "Si–B stretch of BH₂ on Si and Sn", "at": "B145", "modes": 1, "harmonic_per_cm": {"r²SCAN+rVV10": 503, "rev-vdW-DF2": 494, "PBEsol": 521}, "harmonic_with_D_per_cm": 478, "normal_intensity_km_per_mol": {"r²SCAN+rVV10": 0.5, "rev-vdW-DF2": 0.4, "PBEsol": 0.5}, "in_plane_intensity_km_per_mol": {"PBEsol": 32}, "bond_Å": {"r²SCAN+rVV10": 2.074, "rev-vdW-DF2": 2.079, "PBEsol": 2.056}, "force_constant_eV_per_Å2": 5.7}, {"assignment": "Sn–B stretch of BH₂ on Si and Sn", "at": "B145", "modes": 1, "harmonic_per_cm": {"r²SCAN+rVV10": 454, "rev-vdW-DF2": 430, "PBEsol": 452}, "normal_intensity_km_per_mol": {"r²SCAN+rVV10": 0.3, "rev-vdW-DF2": 0.2, "PBEsol": 0.5}, "in_plane_intensity_km_per_mol": {"PBEsol": 10}, "bond_Å": {"r²SCAN+rVV10": 2.204, "rev-vdW-DF2": 2.223, "PBEsol": 2.193}, "force_constant_eV_per_Å2": 7.6}], "agreement": "rev-vdW-DF2's wavenumbers lie a mean 3.1% below r²SCAN+rVV10's, and it agrees on the order of 13 of 13 pairs of bands 20 to 200 cm⁻¹ apart. PBEsol's wavenumbers lie a mean 3.1% below r²SCAN+rVV10's, and it agrees on the order of 12 of 13 pairs of bands 20 to 200 cm⁻¹ apart.", "positions_Å": "Si11 7.73 7.69 13.91; Sn12 10.89 7.69 14.01; B145 9.17 7.69 15.40; H146 6.41 7.69 14.63; H147 9.10 8.73 15.99; H148 9.11 6.64 15.99"}, "difference_spectrum": {"about": "r²SCAN+rVV10's harmonic spectrum of the moving groups alone, after the step less before, for a field along the normal, with Gaussian lines 20 cm⁻¹ wide at half height. These are its largest peaks above 950 cm⁻¹ that come from the bands given, each as the km/mol of one line of the same height. A band that only shifts makes a loss beside a gain, though one of the two can be too low or too weak to be listed. Gases aren't included. Nor are any groups that were held, whose intensities can change by as much or more, as an adsorbate screens or turns them.", "peaks": [{"per_cm": 2495, "gain": 18, "mostly": "symmetric B–H stretch of BH₂ on Si and Sn"}, {"per_cm": 2078, "gain": 4.2, "mostly": "Si–H stretch of SiH on B, two Si and Sn"}, {"per_cm": 1063, "gain": 10, "mostly": "scissor of BH₂ on Si and Sn"}]}, "notes": ["No bands were calculated before the step, where the reacting site has only bare atoms."], "run_times": ["r²SCAN+rVV10 relaxation in VASP, after a rough warm-up in PBEsol (148 atoms): 948 s on 32 vCPUs (AMD EPYC).", "r²SCAN+rVV10 force constants and dipole derivatives by finite differences in VASP, after a rough warm-up in PBEsol, 2 runs (148 atoms): 6,008 to 12,411 s each on 32 vCPUs (AMD EPYC).", "r²SCAN+rVV10 forces in two fields along the normal in VASP, after a rough warm-up in PBEsol (148 atoms): 832 s on 32 vCPUs (AMD EPYC).", "rev-vdW-DF2 relaxation in VASP, after a rough warm-up in PBEsol (148 atoms): 3,693 s on 16 vCPUs (Intel Xeon).", "rev-vdW-DF2 force constants and dipole derivatives by finite differences in VASP, after a rough warm-up in PBEsol (148 atoms): 9,845 s on 16 vCPUs (AMD EPYC).", "rev-vdW-DF2 forces in two fields along the normal in VASP, after a rough warm-up in PBEsol (148 atoms): 1,108 s on 16 vCPUs (AMD EPYC).", "PBEsol relaxation in VASP, after a rough warm-up in PBEsol (148 atoms): 1,164 s on 16 vCPUs (AMD EPYC).", "PBEsol force constants and dipole derivatives by finite differences in VASP, after a rough warm-up in PBEsol (148 atoms): 5,099 s on 16 vCPUs (AMD EPYC).", "PBEsol Born charges by perturbation theory in VASP, after a rough warm-up in PBEsol (148 atoms): 2,765 s on 16 vCPUs (AMD EPYC).", "PBEsol forces in two fields along the normal in VASP, after a rough warm-up in PBEsol (148 atoms): 797 s on 16 vCPUs (AMD EPYC)."]}